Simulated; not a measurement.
{"formula": "CsHfON", "space_group": "Pca2_1", "property": "relaxed structure and formation energy", "method": {"name": "r²SCAN", "program": "dft", "known_error": "On compounds other than oxides and halides in our tests, it missed measured formation enthalpies by 0.06 eV per atom and volumes by 1.6% on average. Its competing phases and elements may have used any of our builds. Put on one zero, their energies agreed within 0.13 meV per atom in nine of ten, but about one magnetic run in fifty ended in another state."}, "notes": ["A learned potential took the relaxation's first steps, and DFT finished it. No distortion of lower symmetry was looked for, except any that an order of spins or orbitals brings, so the crystal may be unstable against one.", "The values with spin–orbit coupling rest on a further run, with no atom moved. All the others leave it out.", "The hull is built from a list of measured and predicted phases of these elements, in the same method. Most of those were relaxed by a learned potential and then loosely by DFT, which in a few left the potential's cell as it was.", "In our tests the cohesive energies of 22 transition metals missed by 0.4 eV per atom on average, and a compound carries its elements' errors in proportion.", "The formation energy is relative to bcc Cs, hcp Hf, O₂ molecules and N₂ molecules.", "Our list of phases has no other structure of this formula, so none was compared.", "The gap in r²SCAN is typically 20 to 30% too narrow, by our tests."], "structure": {"cell": {"a": 6.442, "b": 9.034, "c": 5.927}, "sites": [["Cs", "4a", 0.0487, 0.1377, 0], ["Hf", "4a", 0.0909, 0.5874, 0.0189], ["O", "4a", 0.0378, 0.7941, 0.9944], ["N", "4a", 0.1368, 0.5347, 0.3558]], "relaxed_in": "r²SCAN", "before_relaxation": {"source": "a calculated one from the Open Quantum Materials Database", "space_group": "Pca2_1", "cell": {"a": 6.43, "b": 9.042, "c": 5.904}, "sites": [["Cs", "4a", 0.048, 0.1364, 0], ["Hf", "4a", 0.0893, 0.589, 0.0233], ["O", "4a", 0.0303, 0.7955, 0.9939], ["N", "4a", 0.1342, 0.5397, 0.3634]]}}, "values": {"formation_energy_eV_per_atom": -2.068, "energy_above_hull_meV_per_atom": 19, "cohesive_energy_eV_per_atom": 5.74, "band_gap_eV": 3.7, "gap_is_direct": true, "least_direct_gap_eV": 3.7, "density_g_per_cm3": 6.57, "volume_Å3_per_atom": 21.56, "magnetic_order": "none", "formation_energy_with_spin_orbit_eV_per_atom": -2.068, "band_gap_with_spin_orbit_eV": 3.6, "least_direct_gap_with_spin_orbit_eV": 3.7, "dimensions_of_bonding": 3, "is_polar": true, "nearest_neighbours_Å": {"Hf–O": 1.9, "Hf–N": 2.06, "Cs–O": 3.05}, "neighbours": {"Cs": "5 O at 3.05 to 3.35 Å and 1 N at 3.30 Å", "Hf": "1 O at 1.90 Å and 3 N (1 at 2.06 and 2 at 2.07 Å) [HfON₃ tetrahedron, angles 105 to 115°]", "O": "1 Hf at 1.90 Å and 5 Cs at 3.05 to 3.35 Å", "N": "3 Hf (1 at 2.06 and 2 at 2.07 Å) and 1 Cs at 3.30 Å"}, "shortest_distances_of_other_pairs_Å": {"Hf–Hf": 3.56, "Cs–Hf": 3.86, "Cs–Cs": 3.92}, "lowest_mixture_of_other_formulas": [{"formula": "Cs2HfO3", "space_group": "Cmcm", "share_of_atoms": 0.5, "formation_energy_eV_per_atom": -2.696, "structure_is_from": "the Materials Project"}, {"formula": "Hf3N4", "space_group": "C2/m", "share_of_atoms": 0.389, "formation_energy_eV_per_atom": -1.875, "structure_is_from": "OQMD"}, {"formula": "Cs", "share_of_atoms": 0.069}, {"formula": "CsN2", "space_group": "Immm", "share_of_atoms": 0.042, "formation_energy_eV_per_atom": -0.231, "structure_is_from": "our own calculations"}], "energy_above_that_mixture_meV_per_atom": 19}, "notes_on_the_results": {"notes": ["Through its 1 O and 3 N, Hf shares corners with 6 Hf (Hf–N–Hf 118 to 121°). That count leaves out Cs.", "No moments survive from a start with parallel spins.", "The band gap is direct, at Γ."]}, "run_times": {"relaxation_and_ground_state": ["The learned potential PET-MAD, first guess at the structure, which DFT may not use (16 atoms): 9 s on 4 vCPUs (Intel Xeon).", "r²SCAN single point, 3 runs (16 atoms): from 25 s (24 k-points) to 53 s (120 k-points) on 4 vCPUs (Intel Xeon), summing to 1.8 min.", "r²SCAN relaxation (16 atoms, 24 k-points, 5 steps): 43 s on 4 vCPUs (Intel Xeon).", "r²SCAN single point with band energies (16 atoms, 36 k-points, bands at 66 k-points): 23 s on 16 vCPUs (Intel Xeon).", "r²SCAN single point with band energies (16 atoms, 36 k-points, bands at 5 k-points): 37 s on 4 vCPUs (Intel Xeon).", "r²SCAN+SOC single point with band energies (16 atoms, 24 k-points, bands at 13 k-points): 32 s on 16 vCPUs (Intel Xeon).", "Together these used 28 vCPU-minutes."]}}